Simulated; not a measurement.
{"material": "amorphous Sb₃₀As₂₂Se₃₁Te₁₇", "family": "selector and phase-change alloys", "design": {"base": "As", "second": "Te", "second_percent": 17, "third": "Se", "third_percent": 31, "fourth": "Sb", "fourth_percent": 30}, "nominal_atomic_percent": {"As": 22.0, "Sb": 30.0, "Se": 31.0, "Te": 17.0}, "method": "One cell of this glass, which learned potentials quenched from the melt and DFT then relaxed. One cell's values scatter about the glass's. The melts were cooled under a load, which was chosen to bring six trial glasses near their measured densities. So fast a quench leaves more disorder than a real glass has, and the composition may really crystallise or unmix. VASP then calculated the cells in r²SCAN+rVV10 at one k-point, without spin. A cell counts as relaxed if no force is over 0.15 eV/Å. A learned potential proposes how the ions follow a strain or a field, and directions in which it slides are pinned. That can leave one cell's modulus a fifth too high. The moduli are Voigt's averages, an upper bound. Neighbours are counted within 0.4 Å of the sum of their covalent radii but not across four-membered rings, and their means are over the atoms. The mean bond length averages each kind of bond's median. The formation energy is from the elements' crystals and molecules, whose runs had their own cutoff and k-meshes, with no correction. The electrons' responses are plain r²SCAN's. The spectrum is of independent electrons on a finer mesh, with the empty bands raised by HSE06's shift. Tauc's line is fitted where α is 100,000 to 400,000 per cm. The index is at 1550 nm, from that spectrum alone. The index leaves out the defects' absorption, below the Tauc gap or under 0.25 eV in r²SCAN. A nearly gapless cell's index can be a fifth from the others'.", "check_against_measurements": {"summary": "Against measurements on chalcogenide films and glasses, this method's mean error, and its root-mean-square error in a change, were: density 3% low and 4% (32 cases, and 1 with no value); Young's modulus 14% low and 20% (32 cases); index 7% high and 11% (18 cases); dielectric constant κ 4% high and 24% (8 cases, and 2 with no value); Tauc gap 22% low and 29% (27 cases). Over amorphous materials of all sorts, they were 1% high and 2% for 50 bond lengths, and 1% high and 13% for 53 coordination numbers. Between like materials the Tauc gap did no better than predicting no change. There were too few cases to judge dielectric constant κ. No formation energy or thermal conductivity was compared.", "properties": {"density": {"bar": "met", "least_change_taken_as_resolved": "10%"}, "Young's modulus": {"bar": "missed, with an error in a change of 20%, against a bar of 13% and 44% for predicting no change", "least_change_taken_as_resolved": "22%"}, "refractive index": {"bar": "missed, with an error in a change of 11%, against a bar of 3.5% and 22% for predicting no change", "least_change_taken_as_resolved": "13%"}, "mean bond length": {"bar": "missed, with an error in a change of 2.7% among films, against a bar of 2% and 22% for predicting no change", "least_change_taken_as_resolved": "4%"}, "mean coordination number": {"bar": "missed, with an error in a change of 13% (15% among films), against a bar of 10% and 69% for predicting no change", "least_change_taken_as_resolved": "17%"}}, "failed": {"Tauc gap, between like materials": "an error in a change of 29%, against a bar of 9% and 24% for predicting no change"}}, "atoms_in_the_cell": {"As": 22, "Sb": 30, "Se": 31, "Te": 17}, "density_g_per_cm3": 5.28, "youngs_modulus_gpa": 19.988, "mean_coordination": 2.62, "mean_bond_length_angstrom": 2.659, "formation_energy_ev_per_atom": -0.036, "static_dielectric_constant": 27.085, "refractive_index": 3.857, "tauc_gap_ev": 0.902, "bulk_modulus_gpa": 16.725, "shear_modulus_gpa": 7.683, "electronic_dielectric_constant": 12.979, "hse06_gap_between_levels_at_gamma_ev": 0.912, "failures": [], "structure_from_the_learned_potential": {"cubic_cell_side_angstrom": 14.488, "positions_angstrom": {"As": [[13.872, 4.571, 9.597], [13.776, 6.135, 6.554], [11.149, 7.364, 2.418], [7.364, 9.989, 8.591], [2.752, 13.99, 9.681], [3.786, 13.064, 12.87], [0.986, 14.074, 7.988], [6.888, 12.098, 11.225], [10.788, 11.614, 8.069], [1.976, 4.091, 13.804], [12.339, 8.623, 9.219], [9.415, 8.941, 3.286], [1.675, 13.846, 11.852], [6.869, 12.389, 8.775], [0.522, 4.189, 7.386], [0.539, 11.637, 7.846], [9.241, 9.392, 10.165], [14.342, 2.249, 10.262], [11.823, 4.157, 8.252], [9.67, 5.567, 3.324], [9.158, 4.098, 1.454], [11.075, 2.815, 0.555]], "Sb": [[3.896, 8.538, 3.179], [3.686, 5.899, 0.296], [6.983, 11.289, 2.085], [10.282, 3.831, 5.245], [4.021, 2.571, 12.887], [0.612, 11.51, 2.833], [14.278, 7.588, 12.779], [3.138, 14.047, 6.371], [7.964, 3.694, 12.621], [0.343, 11.472, 11.855], [12.685, 14.1, 0.657], [8.506, 1.906, 3.857], [14.203, 1.616, 4.268], [12.175, 0.723, 9.609], [7.027, 13.024, 5.315], [11.981, 4.22, 12.906], [6.571, 6.766, 7.751], [2.649, 5.493, 8.397], [3.137, 2.786, 2.688], [11.25, 10.863, 13.643], [5.239, 3.107, 6.168], [2.683, 9.842, 13.967], [9.282, 13.556, 9.063], [6.049, 14.479, 12.044], [3.91, 11.582, 9.536], [5.687, 9.143, 11.276], [5.697, 3.484, 10.162], [11.498, 13.032, 5.909], [0.146, 6.665, 4.045], [6.499, 0.536, 1.373]], "Se": [[8.803, 12.506, 3.527], [13.406, 11.7, 9.656], [1.764, 7.69, 0.703], [8.989, 6.997, 9.524], [5.924, 3.652, 14.269], [4.387, 5.648, 6.259], [12.177, 0.845, 6.963], [5.145, 9.076, 13.839], [11.258, 12.089, 1.442], [13.638, 11.524, 5.875], [5.362, 14.023, 3.535], [8.099, 8.789, 12.183], [5.333, 6.663, 10.059], [3.381, 5.348, 2.879], [12.456, 12.888, 12.518], [2.711, 2.582, 5.207], [13.605, 2.163, 12.549], [8.598, 9.493, 1.097], [0.596, 13.063, 0.714], [0.629, 2.576, 1.986], [11.977, 7.681, 11.393], [6.503, 3.602, 3.857], [7.356, 12.966, 0.058], [9.415, 1.733, 13.624], [2.289, 9.859, 10.558], [12.523, 8.233, 4.173], [9.241, 12.495, 11.478], [6.402, 0.998, 9.663], [12.308, 0.159, 3.315], [8.181, 0.711, 6.183], [13.561, 5.654, 14.379]], "Te": [[12.632, 4.013, 3.746], [7.586, 7.137, 4.025], [3.339, 2.808, 8.832], [3.674, 0.328, 0.354], [1.836, 13.87, 3.866], [3.363, 11.125, 1.969], [13.353, 9.404, 0.306], [2.579, 5.607, 11.762], [7.576, 4.134, 7.985], [10.317, 2.817, 9.909], [10.901, 6.647, 7.764], [8.917, 5.928, 14.059], [0.213, 8.037, 8.196], [1.818, 8.768, 5.05], [3.684, 11.27, 6.758], [9.116, 10.114, 6.678], [5.991, 9.546, 4.812]]}}, "structure_relaxed_by_dft": {"cubic_cell_side_angstrom": 14.611, "positions_angstrom": {"As": [[13.918, 4.628, 9.777], [13.856, 6.157, 6.723], [11.185, 7.366, 2.467], [7.419, 10.019, 8.691], [2.819, 14.059, 9.886], [3.825, 13.058, 13.115], [0.971, 14.159, 8.251], [6.948, 12.159, 11.433], [10.864, 11.681, 8.215], [2.143, 4.171, 13.227], [12.381, 8.643, 9.395], [9.428, 8.971, 3.325], [1.728, 13.878, 12.048], [6.964, 12.424, 8.99], [0.502, 4.244, 7.62], [0.547, 11.695, 8.031], [9.278, 9.316, 10.247], [14.422, 2.308, 10.448], [11.927, 4.149, 8.358], [9.647, 5.59, 3.355], [9.144, 4.123, 1.445], [11.085, 2.869, 0.536]], "Sb": [[3.874, 8.549, 3.292], [3.848, 5.866, 14.469], [7.001, 11.404, 2.114], [10.514, 3.827, 5.15], [4.217, 2.559, 12.494], [0.606, 11.64, 3.033], [14.363, 7.738, 13.031], [3.028, 14.273, 6.518], [7.948, 3.822, 12.73], [0.332, 11.523, 12.039], [12.846, 14.252, 0.841], [8.71, 1.827, 3.87], [14.356, 1.896, 4.148], [12.217, 0.846, 9.776], [7.079, 13.154, 5.434], [12.069, 4.337, 13.063], [6.689, 6.844, 7.493], [2.742, 5.606, 8.518], [3.284, 2.681, 2.653], [11.412, 10.966, 13.976], [5.498, 3.23, 6.106], [2.793, 10.02, 14.092], [9.375, 13.606, 9.281], [6.001, 14.57, 12.208], [3.989, 11.662, 9.579], [5.667, 9.188, 11.393], [5.784, 3.57, 10.236], [11.621, 13.172, 6.094], [0.062, 6.648, 4.19], [6.4, 0.485, 1.394]], "Se": [[8.824, 12.518, 3.653], [13.498, 11.651, 9.843], [1.94, 7.702, 0.473], [9.022, 6.945, 9.596], [5.922, 3.404, 14.331], [4.644, 5.728, 6.099], [12.362, 0.842, 7.133], [5.264, 9.283, 14.034], [11.346, 12.288, 1.607], [13.764, 11.635, 6.066], [5.414, 14.05, 3.653], [8.111, 8.8, 12.274], [5.285, 6.91, 9.755], [3.552, 5.26, 2.388], [12.634, 12.927, 12.76], [2.771, 2.892, 5.139], [13.609, 2.218, 12.713], [8.679, 9.612, 1.145], [0.583, 13.105, 0.859], [0.791, 2.498, 1.831], [12.044, 7.717, 11.565], [6.658, 3.477, 3.734], [7.432, 13.076, 0.108], [9.404, 1.847, 13.693], [2.376, 9.978, 10.686], [12.54, 8.18, 4.281], [9.325, 12.551, 11.686], [6.588, 1.114, 9.891], [12.467, 0.233, 3.459], [8.344, 0.72, 6.212], [13.777, 5.655, 14.505]], "Te": [[12.69, 4.107, 3.348], [7.554, 7.181, 3.989], [3.389, 2.909, 8.86], [3.69, 0.232, 0.434], [1.76, 14.07, 4.019], [3.313, 11.141, 2.109], [13.486, 9.486, 0.549], [2.131, 6.086, 11.43], [7.928, 4.316, 7.522], [10.326, 2.928, 10.006], [10.979, 6.629, 7.885], [8.878, 5.998, 14.234], [0.127, 8.092, 8.3], [1.789, 8.809, 5.165], [3.666, 11.497, 6.776], [9.147, 10.278, 6.77], [5.989, 9.611, 4.867]]}}, "run_times": ["melt and quench on a learned NEP in LAMMPS, and an anneal on PET-MAD-S 1.6, 6 runs (100 atoms): 1,013 to 1,378 s each on 4 vCPUs (AMD EPYC).", "r²SCAN+rVV10 relaxation in VASP, 6 runs (100 atoms): 688 to 2,828 s each on 16 vCPUs (AMD EPYC).", "r²SCAN response to a field in VASP, 3 runs (100 atoms): 1,413 to 8,298 s each on 16 vCPUs (AMD EPYC, Intel Xeon).", "r²SCAN+rVV10 elastic constants in VASP, 6 runs (100 atoms): 851 to 2,918 s each on 16 vCPUs (AMD EPYC).", "HSE06 levels in VASP, 4 runs (100 atoms): 197 to 823 s each on 16 vCPUs (AMD EPYC).", "r²SCAN optical spectrum in VASP, 4 runs (100 atoms): 404 to 1,148 s each on 16 vCPUs (AMD EPYC, Intel Xeon).", "r²SCAN response to a field in VASP, with no result: 4,417 s on 16 vCPUs (Intel Xeon).", "r²SCAN+rVV10 force constants in VASP, 2 runs (100 atoms): 528 to 612 s each on 16 vCPUs (AMD EPYC)."]}